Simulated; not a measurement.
{"material": "amorphous SiO₂/largely crystalline HfO₂ with an oxide layer of 50% Sn and 50% Te", "family": "dipole layers between amorphous silica and largely crystalline hafnia", "design": {"dopant": "Sn", "codopant": "Te", "share": 50}, "added_cations_1e14_per_cm2": {"Sn": 3.63, "Te": 3.63}, "method": "Learned potentials made this structure. NEP89 quenched the two films, and PET-MAD relaxed them, and then, with every mass set to 25 u, melted the middle of the stack at 5000 K, held it at 3200 K for 4.5 ps, cooled it to 1400 K in 9 ps and then to 100 K, and relaxed it. r²SCAN at 500 eV (PAW, Γ point, dipole correction) then relaxed it for up to 12 steps, towards 0.12 eV/Å. Atoms tagged 0 stayed where the potentials put them, and those tagged 2 moved as one body. The undoped stacks' and crystalline oxides' values were calculated beforehand in the DFT code, with the same PAW files. A threshold shift is the vacuum step of a blank, which is the same stack with a layer of HfO₂, less this stack's.", "check_against_measurements": "This method missed its check: for six elements, differences between mean shifts were 0.32 V off, where 0.25 was allowed and predicting no change gives 0.44. That supports a large change's direction, and not its size. The other quantities are unchecked. No measured shift was compared for Sn. No measured shift was compared for Te.", "limits": "There is no silicon channel, gate metal or fixed charge, and the layer was put at the interface by hand. The potentials have no explicit long-range electrostatics. PET-MAD's energies favour large dipoles more than r²SCAN's do, so it probably exaggerates differences between layers. The slab's free faces can set its gap. The melt's height is fixed by an assumed volume for each oxide, which the added thickness mostly repeats.", "note": "This is one small glass. Its step scatters from glass to glass by 0.6 to 1.2 V, depending on the layer, so only the mean of many is a prediction. A state's shares are as the DFT code divides it among the atoms, and another division would give other shares.", "zero_of_the_shifts": "The blank only adds HfO₂ to HfO₂, which should shift nothing, yet its vacuum step lies 0.26 ± 0.05 V from that of the stack with no layer, for an unknown cause. So the zero of these shifts is unsure by about that much, and those from the blank were mostly more negative than the measured ones.", "threshold_shift_of_all_cells_V": {"mean": -0.39, "standard_error": 0.078, "cells": 126, "mean_from_the_stack_with_no_layer": -0.134}, "r2SCAN": {"vacuum_step_hafnia_less_silica_eV": 0.417, "slab_gap_eV": 1.251, "highest_filled_state_shares": {"Si": 0.0, "O": 0.96, "Hf": 0.04, "Te": 0.0, "Sn": 0.0}, "lowest_empty_state_shares": {"Si": 0.02, "O": 0.56, "Hf": 0.06, "Te": 0.01, "Sn": 0.36}, "threshold_shift_V": -1.89, "largest_force_left_eV_per_angstrom": 1.633, "dopants": {"Sn": {"effective_coordination_number": 4.68, "oxygen_bond_angstrom": 2.016, "share_of_its_oxygens_on_Si": 0.42, "share_of_its_oxygens_on_Hf": 0.58}, "Te": {"effective_coordination_number": 3.2, "oxygen_bond_angstrom": 1.916, "share_of_its_oxygens_on_Si": 0.23, "share_of_its_oxygens_on_Hf": 0.69}}, "Si_O_Si_bridges": 40, "oxygens_on_one_Si": 16, "O_O_bonds": 0}, "structure_from_the_learned_potentials": {"cell_angstrom": [10.5, 10.5, 30.0], "elements": "Si Si O O O O O Si O O Si O O O Si O O O Si O O Si Si O O O O Si O O O O Si O Si O Si O Si O O O O O Si O Si Si Si O O Si Si O O O O O O Si O O O O O Si O Si Si O Si O O O O Hf O Hf Hf Hf O O O O O O Hf Hf Hf O O O Hf Hf Hf O O O O O Hf O O O O Hf Hf O O Hf O Hf O O O Hf Hf O O O Hf Hf O O Hf O Hf Hf O Hf O Hf O O O O O O O O O O O O Te Te Sn O O O Te O O O O O Sn O O O O O Te Sn O O Sn O", "tags": "000111010100000011001001000110110001111011011111100000000101101100010110222122122112112112122112112122221111222212121212121111222122111111112222111111111111111111111111", "positions_angstrom": [[7.484, 8.54, 6.367], [7.099, 0.85, 6.355], [1.597, 6.34, 6.024], [8.999, 7.29, 10.456], [2.906, 4.773, 13.855], [9.265, 4.451, 16.051], [4.735, 9.194, 9.033], [1.473, 8.057, 11.313], [6.748, 2.186, 5.489], [2.076, 8.079, 12.812], [2.865, 2.581, 6.492], [6.34, 3.605, 7.599], [8.898, 7.745, 6.413], [1.711, 3.65, 6.055], [1.023, 4.974, 6.666], [5.766, 0.5, 7.255], [2.365, 0.856, 16.448], [3.598, 9.645, 14.318], [5.43, 6.338, 6.13], [4.28, 2.982, 5.852], [8.097, 9.482, 11.484], [6.027, 9.98, 8.505], [9.657, 0.68, 8.185], [0.193, 1.426, 14.512], [5.428, 6.012, 7.745], [2.886, 7.628, 7.981], [1.308, 4.886, 8.268], [4.387, 5.4, 13.518], [1.012, 6.568, 10.818], [9.919, 5.189, 6.474], [3.73, 4.567, 9.655], [0.637, 8.063, 17.301], [6.574, 5.019, 8.382], [10.076, 2.051, 8.98], [5.82, 3.424, 6.058], [1.589, 3.201, 10.204], [6.706, 10.325, 11.433], [0.571, 2.542, 18.609], [2.09, 9.431, 13.729], [6.456, 7.503, 5.701], [6.893, 1.085, 12.391], [10.228, 2.266, 11.668], [7.07, 8.876, 7.915], [1.019, 6.089, 15.278], [4.924, 4.509, 10.777], [6.307, 4.89, 9.96], [1.64, 4.676, 14.858], [8.008, 0.846, 16.61], [9.25, 8.942, 10.534], [3.097, 2.569, 8.091], [2.08, 8.963, 5.895], [1.762, 10.338, 6.726], [2.645, 7.499, 6.377], [8.332, 1.097, 7.375], [2.472, 10.2, 8.169], [7.482, 9.965, 5.555], [10.321, 6.966, 8.425], [2.619, 8.646, 10.368], [4.007, 6.961, 5.687], [10.171, 6.251, 9.941], [6.69, 7.781, 17.95], [2.395, 1.121, 5.971], [9.4, 9.925, 9.214], [5.584, 4.428, 14.017], [0.201, 0.15, 7.055], [9.241, 6.435, 7.304], [7.943, 5.784, 7.995], [10.471, 3.05, 10.228], [3.154, 8.936, 8.903], [0.192, 9.032, 11.256], [2.466, 3.834, 9.008], [5.884, 4.93, 5.403], [5.586, 4.329, 22.581], [5.588, 7.829, 22.574], [8.113, 0.835, 22.775], [7.215, 7.779, 19.928], [8.11, 7.834, 22.772], [4.329, 0.829, 24.158], [9.264, 3.466, 18.013], [9.579, 4.331, 24.17], [2.859, 7.826, 22.765], [9.351, 3.814, 20.1], [1.486, 9.853, 20.863], [0.339, 0.842, 22.577], [6.682, 1.313, 15.821], [4.578, 1.678, 14.219], [4.331, 4.327, 24.164], [4.567, 0.792, 15.934], [7.19, 0.799, 19.736], [5.619, 2.581, 24.538], [7.829, 4.967, 18.347], [0.335, 4.329, 22.587], [9.579, 7.832, 24.159], [3.828, 5.747, 19.62], [7.315, 4.228, 20.19], [3.18, 2.575, 24.593], [7.08, 9.536, 20.826], [5.383, 4.495, 19.379], [0.371, 9.584, 24.521], [2.699, 1.204, 19.324], [1.748, 9.58, 23.054], [0.337, 7.828, 22.576], [2.863, 0.832, 22.768], [3.18, 9.577, 24.579], [0.396, 10.255, 18.435], [0.522, 1.05, 20.251], [2.506, 2.602, 17.709], [5.081, 7.426, 19.856], [8.43, 6.087, 24.592], [9.583, 0.833, 24.162], [5.59, 0.839, 22.579], [1.744, 2.579, 23.067], [1.775, 0.174, 12.678], [5.619, 9.58, 24.526], [7.371, 2.546, 18.404], [6.995, 6.082, 23.063], [0.429, 0.169, 16.232], [8.111, 4.332, 22.784], [5.469, 9.362, 11.897], [3.181, 6.082, 24.59], [0.877, 4.35, 20.159], [6.998, 9.584, 23.062], [8.049, 3.132, 13.757], [5.204, 10.391, 19.017], [4.671, 8.234, 17.983], [9.1, 0.894, 20.093], [4.328, 7.826, 24.153], [1.743, 6.076, 23.066], [8.432, 9.582, 24.59], [7.479, 8.634, 16.252], [0.37, 6.084, 24.538], [6.995, 2.583, 23.069], [8.674, 7.117, 16.005], [5.255, 9.347, 16.328], [2.644, 4.164, 18.99], [9.156, 8.045, 19.297], [2.029, 5.911, 20.787], [5.123, 3.101, 11.504], [7.292, 6.082, 20.951], [0.112, 5.17, 18.29], [8.432, 2.582, 24.597], [5.619, 6.08, 24.53], [0.371, 2.579, 24.541], [2.86, 4.328, 22.781], [0.541, 8.466, 19.185], [1.162, 1.966, 13.041], [6.017, 2.61, 13.251], [6.552, 0.231, 9.841], [4.475, 6.846, 14.208], [2.999, 9.026, 18.848], [8.992, 4.657, 14.19], [1.455, 2.666, 21.03], [1.913, 3.667, 16.068], [4.54, 5.629, 11.894], [6.853, 2.421, 20.945], [9.346, 1.758, 16.796], [10.272, 6.364, 16.781], [0.365, 4.075, 13.836], [4.453, 2.326, 17.245], [8.856, 10.1, 15.823], [6.927, 8.45, 14.39], [1.041, 9.351, 14.922], [3.637, 10.293, 20.151], [6.013, 4.043, 17.338], [9.84, 4.611, 10.132], [3.734, 6.507, 17.814], [5.163, 8.589, 13.674], [7.562, 10.392, 17.858]]}, "structure_after_r2SCAN": {"cell_angstrom": [10.5, 10.5, 30.0], "elements": "Si Si O O O O O Si O O Si O O O Si O O O Si O O Si Si O O O O Si O O O O Si O Si O Si O Si O O O O O Si O Si Si Si O O Si Si O O O O O O Si O O O O O Si O Si Si O Si O O O O Hf O Hf Hf Hf O O O O O O Hf Hf Hf O O O Hf Hf Hf O O O O O Hf O O O O Hf Hf O O Hf O Hf O O O Hf Hf O O O Hf Hf O O Hf O Hf Hf O Hf O Hf O O O O O O O O O O O O Te Te Sn O O O Te O O O O O Sn O O O O O Te Sn O O Sn O", "tags": "000111010100000011001001000110110001111011011111100000000101101100010110222122122112112112122112112122221111222212121212121111222122111111112222111111111111111111111111", "positions_angstrom": [[7.484, 8.54, 6.367], [7.099, 0.85, 6.355], [1.597, 6.34, 6.024], [8.906, 7.304, 10.405], [2.882, 5.084, 13.668], [9.151, 5.199, 15.372], [4.735, 9.194, 9.033], [1.356, 8.124, 11.258], [6.748, 2.186, 5.489], [1.975, 8.3, 12.732], [2.865, 2.581, 6.492], [6.34, 3.605, 7.599], [8.898, 7.745, 6.413], [1.711, 3.65, 6.055], [1.023, 4.974, 6.666], [5.766, 0.5, 7.255], [2.056, 1.418, 16.152], [3.184, 9.999, 14.245], [5.43, 6.338, 6.13], [4.28, 2.982, 5.852], [7.899, 9.446, 11.43], [6.027, 9.98, 8.505], [9.657, 0.68, 8.185], [0.109, 1.87, 14.259], [5.428, 6.012, 7.745], [2.886, 7.628, 7.981], [1.308, 4.886, 8.268], [4.37, 5.694, 13.599], [0.918, 6.605, 10.85], [9.919, 5.189, 6.474], [3.73, 4.583, 9.749], [0.344, 8.997, 16.881], [6.574, 5.019, 8.382], [10.076, 2.051, 8.98], [5.82, 3.424, 6.058], [1.558, 3.238, 10.183], [6.588, 10.439, 11.43], [0.117, 3.383, 18.074], [1.78, 9.729, 13.476], [6.456, 7.503, 5.701], [6.895, 1.17, 12.414], [10.159, 2.405, 11.595], [7.07, 8.876, 7.915], [0.994, 6.734, 14.699], [4.969, 4.619, 10.836], [6.31, 4.972, 9.968], [1.409, 5.208, 14.379], [7.746, 1.558, 16.097], [9.107, 8.964, 10.512], [3.097, 2.569, 8.091], [2.08, 8.963, 5.895], [1.762, 10.338, 6.726], [2.645, 7.499, 6.377], [8.332, 1.097, 7.375], [2.472, 10.2, 8.169], [7.482, 9.965, 5.555], [10.321, 6.966, 8.425], [2.519, 8.668, 10.323], [4.007, 6.961, 5.687], [10.11, 6.292, 9.923], [6.324, 8.519, 17.59], [2.395, 1.121, 5.971], [9.335, 9.94, 9.204], [5.409, 4.7, 14.452], [0.201, 0.15, 7.055], [9.241, 6.435, 7.304], [7.943, 5.784, 7.995], [10.432, 3.122, 10.147], [3.154, 8.936, 8.903], [0.043, 9.053, 11.253], [2.488, 3.854, 9.019], [5.884, 4.93, 5.403], [5.055, 5.225, 21.964], [5.058, 8.726, 21.957], [7.583, 1.732, 22.158], [6.792, 8.658, 19.538], [7.58, 8.73, 22.155], [3.799, 1.725, 23.541], [8.895, 4.319, 17.261], [9.048, 5.228, 23.553], [2.329, 8.722, 22.148], [8.788, 4.813, 19.298], [0.996, 10.635, 20.286], [-0.192, 1.738, 21.96], [6.462, 2.145, 15.25], [4.236, 1.985, 13.932], [3.8, 5.223, 23.546], [4.051, 1.276, 15.682], [6.747, 1.674, 19.178], [5.089, 3.477, 23.921], [7.195, 5.632, 17.222], [-0.196, 5.225, 21.97], [9.049, 8.728, 23.542], [3.366, 6.482, 19.118], [6.795, 5.07, 19.447], [2.649, 3.471, 23.976], [6.46, 10.469, 20.244], [4.941, 5.278, 18.499], [-0.16, 10.48, 23.904], [2.267, 2.014, 18.9], [1.217, 10.476, 22.437], [-0.193, 8.724, 21.959], [2.333, 1.728, 22.15], [2.65, 10.473, 23.962], [-0.065, 11.022, 18.046], [0.024, 1.887, 19.752], [2.031, 3.336, 17.296], [4.597, 8.184, 19.348], [7.899, 6.983, 23.974], [9.052, 1.729, 23.544], [5.06, 1.735, 21.962], [1.213, 3.475, 22.45], [1.583, 0.444, 12.376], [5.088, 10.476, 23.908], [6.928, 3.291, 17.752], [6.465, 6.978, 22.446], [0.13, 0.561, 15.899], [7.58, 5.229, 22.167], [5.212, 9.665, 11.887], [2.65, 6.978, 23.972], [0.359, 5.224, 19.591], [6.467, 10.48, 22.445], [7.919, 3.716, 13.255], [4.669, 11.295, 18.247], [4.264, 8.897, 17.508], [8.614, 1.837, 19.52], [3.798, 8.723, 23.536], [1.212, 6.973, 22.449], [7.902, 10.479, 23.973], [7.302, 9.246, 15.948], [-0.161, 6.98, 23.92], [6.465, 3.479, 22.452], [8.58, 7.842, 15.694], [5.028, 9.932, 15.815], [2.22, 4.915, 18.502], [8.726, 9.005, 18.943], [1.54, 6.78, 20.14], [5.195, 3.25, 11.605], [6.797, 6.856, 20.305], [-0.246, 6.01, 17.67], [7.901, 3.478, 23.98], [5.088, 6.977, 23.913], [-0.159, 3.475, 23.923], [2.329, 5.224, 22.164], [0.138, 9.252, 18.875], [1.148, 2.255, 12.806], [6.029, 2.696, 13.325], [6.5, 0.306, 9.819], [4.397, 7.186, 14.186], [2.59, 9.814, 18.3], [8.88, 5.246, 13.538], [0.915, 3.545, 20.428], [1.387, 4.236, 15.664], [4.719, 5.706, 12.012], [6.342, 3.346, 20.289], [9.017, 2.515, 16.303], [10.322, 7.231, 16.161], [0.238, 4.656, 13.269], [4.05, 3.144, 16.641], [8.577, 10.781, 15.393], [6.742, 8.857, 14.146], [0.599, 9.715, 14.532], [3.256, 11.079, 19.568], [5.578, 4.464, 16.651], [9.787, 4.66, 10.066], [3.201, 7.272, 17.329], [4.877, 9.045, 13.723], [7.147, 11.175, 17.322]]}, "run_times": ["melt and quench of 2 cells with the learned potential PET-MAD, 64 runs (168 atoms): 2,907 to 5,144 s each on 4 vCPUs (AMD EPYC).", "r²SCAN relaxation, 128 runs (168 atoms): 144 to 926 s each on 16 vCPUs (AMD EPYC, Intel Xeon).", "HSE06 single point, 4 runs (168 atoms): 432 to 620 s each on 16 vCPUs (AMD EPYC)."]}